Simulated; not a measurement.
{"compound": "Hf(C9H16NO2)2(NEt2)2", "formula": "C26H52HfN4O4", "g_per_mol": 663.2, "ligands_with_charges_guessed_from_their_bond_lengths": {"C9H16NO2": "COCCCN=C(C)C=C(C)[O-], bound by 1 N and 1 O in the start", "NEt2": "CC[N-]CC, bound by 1 N in the start"}, "crystal": "This packing is hypothetical. The start is the measured structure of Zr(C9H16NO2)2(NEt2)2 (at 104 K, Banerjee et al., 2014, doi:10.1039/c3dt52335g; COD 7028786), with its Zr replaced by Hf. A real crystal of the compound, if there is one, may pack or join in another way, which would probably make it less volatile. As it's used here, it's in C2/c and is made of molecules, with 2 C26H52HfN4O4 in a primitive cell.", "method": "Plane-wave PAW DFT in VASP 6.6.1, at 520 eV, without spin–orbit coupling. rev-vdW-DF2 relaxed the crystal, with its cell and in its starting symmetry unless a mode at Γ proved clearly unstable, and the free molecule. r²SCAN-D4, r²SCAN+rVV10 and, in all but the dearest crystals, PBE0-D4 are single points on those structures. The compound is taken to stay this crystal and to evaporate whole: melting, other crystal forms, the loss of a ligand and decomposition weren't calculated, so a value doesn't show that it can be sublimed. Each molecule is in a cube that keeps it over 9 Å from its images, with a dipole correction. The crystal's k-mesh is 2×2×1 for its energies, in a primitive cell of 9.7×11.3×16.3 Å, and repeats over at least 10.5 Å for its relaxation. PBE0's exact exchange is cut off at 7 Å in both phases. No larger or smaller molecule was tried in the vapour. Its vibrations weren't calculated, so it has no vapour pressure, and the crystal's stability is untested.", "known_errors": ["In a check against measurements, rev-vdW-DF2 met our marks for enthalpies and temperatures, but missed our mark for changes between like compounds. They're mostly halides, carbonyls, cyclopentadienyls and β-diketonates, with no amide or alkoxide. Some vibrations, single points and gases' shapes were redone after its first scores.", "On 69 measured crystals the enthalpy's mean error was 13% in rev-vdW-DF2, 13% in r²SCAN-D4, 19% in r²SCAN+rVV10 and 11% in PBE0-D4, with biases of +8%, +3%, +17% and +3%. Part of that is the measurements', as two of one compound differ by 13% on average, in the 39 that have several. In rev-vdW-DF2 the change between 92 like pairs was off by 14 kJ/mol (81% of its mean size), with the right sign in 40 of the 53 changes of 10 kJ/mol or more.", "On 29, the kelvins at which a measured pressure is reached were off by 8%, 12%, 8% and 12%, in that order of methods, and the pressures by a mean 1.0, 1.6, 1.0 and 1.7 powers of ten. For the 16 metal-organics, hypothetical packings included, log10 of the calculated pressure over the measured one averaged +1.2, +1.9, +0.1 and +2.4, and 9 M(acac)3's entropies of sublimation were 12 to 20% too high, which r²SCAN+rVV10's high enthalpies offset.", "Hypothetical packings were off by 24% in 25 enthalpies and 15% in 6 temperatures, in rev-vdW-DF2. The worst temperature, ZrBr4's, was off by -44%.", "A second DFT program, our DFT code, repeated 44 early crystals' static energies on the same structures. It differed by a mean 1.5% in r²SCAN+rVV10, but was always lower in rev-vdW-DF2: by 4 to 7% for compounds with carbon, and by up to 18% for halides.", "In small crystals, 680 eV (six tested) or finer grids (five) moved the static energies by 0.6% at most. Another 3 Å on the least vacuum and the mesh's least repeat (eleven) moved them by up to 0.3%, or 2% in SbI3. A larger cell for the vibrations moved six crystals' entropies by up to 1.6%, and their lowest optical modes by up to 7%, but in 39 whose first cell had forces of over 0.04 eV/Å it moved the entropy by up to 6%, and in 17 of those a low mode by 10 to 58%. ", "For a random 30 early molecules of over 35 atoms, a longer search of the gas's shapes, from another seed, gained at most 0.6 kJ/mol (0.3% of the static energy). "], "spin": {"net_unpaired_electrons": "0", "about": "The lowest that was found in r²SCAN, for the molecule in its starting shape. It's held in both phases, with the crystal's molecules parallel.", "others_in_kJ_per_mol_above_it": {"2": 254}}, "sublimation": [{"change": "Hf(C9H16NO2)2(NEt2)2, crystal → Hf(C9H16NO2)2(NEt2)2, gas", "static_energy_kJ_per_mol": {"rev-vdW-DF2": 161.1, "r²SCAN-D4": 142.2, "r²SCAN+rVV10": 169.9, "PBE0-D4": 129.9, "range": "40.0 kJ/mol, 27% of their mean size"}, "enthalpy_at_298_K_kJ_per_mol_guessed_as_2RT_less": {"rev-vdW-DF2": 156.1, "r²SCAN-D4": 137.2, "r²SCAN+rVV10": 164.9, "PBE0-D4": 124.9, "range": "40.0 kJ/mol, 27% of their mean size"}}], "parts_of_the_first_static_energy_kJ_per_mol": {"parting_the_rigid_molecules_in_rev-vdW-DF2": 170.4, "their_relaxing_in_the_gas_in_rev-vdW-DF2": -9.4, "the_D4_term_of_r²SCAN-D4": 100.9, "the_D4_term_of_PBE0-D4": 157.3}, "in_rev-vdW-DF2": {"mean_bonds_Å": {"relaxed_crystal": {"Hf–O": 2.066, "Hf–N": 2.217}, "gas": {"Hf–O": 2.069, "Hf–N": 2.215}}, "crystal": {"density_g_per_cm3": 1.441, "short_contacts_between_molecules_Å": {"H···H": 2.17, "C···H": 2.76, "O···H": 2.67}, "space_group": "C2/c", "hall_symbol": "-C 2yc", "cell_Å_and_degrees": [20.512, 9.682, 17.293, 90.0, 117.133, 90.0], "fractional_sites": "Hf 0.0000 0.3043 0.7500; O 0.1828 0.6797 0.0488; O 0.8877 0.3219 0.7005; N 0.0055 0.1653 0.8438; N 0.9908 0.4976 0.8280; C 0.8591 0.4973 0.7752; C 0.8403 0.3881 0.7178; C 0.9311 0.5538 0.8249; C 0.2557 0.7201 0.1072; C 0.7628 0.3374 0.6699; C 0.9340 0.6870 0.8721; C 0.1259 0.0712 0.9528; C 0.8935 0.0845 0.8535; C 0.1790 0.5375 0.0250; C 0.0546 0.0461 0.8697; C 0.9620 0.1760 0.8910; C 0.0619 0.5642 0.8821; C 0.0997 0.4948 0.9716; H 0.8147 0.5476 0.7826; H 0.2776 0.6567 0.1673; H 0.7930 0.2102 0.0771; H 0.2539 0.8288 0.1245; H 0.7457 0.3351 0.5995; H 0.7243 0.4012 0.6823; H 0.7601 0.2300 0.6899; H 0.9772 0.6869 0.9397; H 0.8814 0.7074 0.8720; H 0.9455 0.7739 0.8387; H 0.1585 0.1516 0.9413; H 0.1587 0.9757 0.9746; H 0.1142 0.1056 0.0060; H 0.8595 0.1081 0.7842; H 0.8611 0.1025 0.8889; H 0.9080 0.9743 0.8591; H 0.2053 0.4735 0.0848; H 0.2104 0.5205 0.9877; H 0.0677 0.0195 0.8162; H 0.0266 0.9542 0.8796; H 0.9447 0.2842 0.8902; H 0.9956 0.1487 0.9606; H 0.0568 0.6763 0.8891; H 0.0967 0.5513 0.8493; H 0.0691 0.5172 0.0088; H 0.0979 0.3818 0.9616"}, "gas": {"Hf(C9H16NO2)2(NEt2)2": {"search": "The learned potential OrbMol-v2 relaxed 40 shaken starts, with any groups turned, and no other isomer tried. DFT relaxed the shape that it has in the crystal's start, and the potential's lowest. They ended within 0.3 kJ/mol.", "ligand_atoms_at_bonding_distance": "Hf has 4 N and 2 O", "dipole_D": 3.54, "structure_Å": "Hf 0.646 -0.077 -0.099; O -1.958 3.021 4.263; O -3.764 -2.342 -3.389; O 0.229 -2.103 -0.090; O 0.721 1.991 -0.055; N 2.199 -0.262 1.261; N 1.729 -0.204 -1.861; N -0.980 -0.230 1.601; N -1.328 0.504 -1.248; C -1.247 -2.636 1.676; C -1.048 2.908 -1.326; C -0.420 -2.982 0.627; C 0.108 3.019 -0.580; C -1.535 -1.304 2.128; C -1.752 1.695 -1.626; C -2.324 4.324 4.689; C -4.527 -3.511 -3.643; C -0.207 -4.415 0.228; C 0.751 4.351 -0.311; C -2.551 -1.207 3.250; C -3.047 1.871 -2.394; C 3.472 1.757 2.046; C 3.003 -2.455 2.152; C 2.715 1.776 -3.026; C 2.217 -2.433 -2.915; C -0.681 3.001 3.624; C -2.386 -2.637 -3.155; C 3.422 0.530 1.127; C 2.211 -1.166 2.407; C 1.609 0.712 -2.991; C 2.722 -1.260 -2.065; C -1.373 1.085 2.125; C -2.148 -0.667 -1.587; C -0.376 1.587 3.177; C -1.647 -1.346 -2.868; H -1.745 -3.449 2.204; H -1.479 3.832 -1.711; H -1.595 4.729 5.419; H -2.387 5.024 3.832; H -3.309 4.248 5.167; H -4.159 -4.045 -4.540; H -5.564 -3.194 -3.811; H -4.494 -4.207 -2.781; H -0.497 -4.554 -0.827; H -0.778 -5.112 0.855; H 0.865 -4.662 0.298; H 0.825 4.516 0.777; H 0.196 5.181 -0.766; H 1.782 4.347 -0.702; H -2.205 -0.555 4.065; H -2.765 -2.200 3.662; H -3.500 -0.784 2.880; H -3.140 2.901 -2.760; H -3.116 1.187 -3.253; H -3.916 1.664 -1.747; H 2.656 2.451 1.792; H 4.430 2.292 1.934; H 3.371 1.473 3.106; H 2.571 -3.000 1.299; H 2.982 -3.112 3.038; H 4.058 -2.241 1.918; H 2.690 2.376 -2.102; H 2.584 2.451 -3.888; H 3.713 1.319 -3.105; H 1.375 -2.930 -2.408; H 3.016 -3.176 -3.071; H 1.876 -2.096 -3.907; H 0.096 3.368 4.326; H -0.694 3.689 2.749; H -1.956 -3.147 -4.042; H -2.298 -3.334 -2.292; H 3.505 0.868 0.078; H 4.314 -0.103 1.318; H 1.172 -1.437 2.664; H 2.621 -0.659 3.307; H 0.632 1.223 -2.939; H 1.609 0.157 -3.953; H 3.031 -1.644 -1.077; H 3.638 -0.841 -2.532; H -2.390 1.082 2.543; H -1.382 1.796 1.282; H -3.214 -0.416 -1.687; H -2.071 -1.386 -0.754; H -0.378 0.916 4.055; H 0.639 1.554 2.748; H -1.754 -0.663 -3.729; H -0.572 -1.562 -2.758"}}}, "run_times": ["r²SCAN single point on a molecule, to choose its spin, in VASP, 2 runs (87 atoms): 81 to 200 s each on 32 vCPUs (AMD EPYC).", "rev-vdW-DF2 relaxation of a crystal and its cell in VASP (174 atoms): 1,005 s on 16 vCPUs (AMD EPYC).", "single points on a crystal, up to r²SCAN+rVV10, in VASP (174 atoms): 859 s on 16 vCPUs (AMD EPYC).", "single points on a crystal, up to PBE0, in VASP (174 atoms): 6,099 s on 16 vCPUs (AMD EPYC).", "rev-vdW-DF2 single point on a molecule in its crystal's shape, in VASP (87 atoms): 190 s on 32 vCPUs (Intel Xeon).", "a search of a molecule's shapes, with the learned potential OrbMol-v2 (87 atoms): 434 s on 8 vCPUs (AMD EPYC).", "rev-vdW-DF2 relaxation of a molecule in VASP, 2 runs (87 atoms): 1,395 to 1,589 s each on 32 vCPUs (AMD EPYC, Intel Xeon).", "single points on a molecule, up to r²SCAN+rVV10, in VASP (87 atoms): 900 s on 32 vCPUs (AMD EPYC).", "single points on a molecule, up to PBE0, in VASP (87 atoms): 2,013 s on 32 vCPUs (AMD EPYC)."]}